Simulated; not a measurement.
{"formula": "Sr2Bi2O2S3", "space_group": "C2/m", "property": "large polarons", "method": {"name": "r²SCAN, by Fröhlich's model and Feynman's solution of it, from the band masses, the Born charges and the vibrations at Γ", "program": "dft", "known_error": "In our tests on six simple semiconductors and halides, the electrons' coupling lay within 20% of the value that follows from measurements in five (listed by Devreese, arXiv:cond-mat/0004497) and was half of it in CuCl (whose measured phonon we took from memory), and holes, edges of d or f bands and compounds of Pb, Bi or Po weren't tested."}, "notes": ["Spin–orbit coupling is left out. Where an edge is made of the levels of Bi, other than s levels, it can change that carrier's mass severalfold, and the other values change with the mass.", "Masses are in electron masses, at the polar phonons' energy from each band edge, and α is the Fröhlich coupling. The model leaves out short-range forces, which can trap a carrier whatever its α.", "Here k is in the reciprocal vectors of the cell that is given.", "The remaining notes are on the crystal's structure and ground state.", "Without spin–orbit coupling, the gap in r²SCAN of a compound of Pb, Bi or Po can be far wider than the real one, as it is in PbTe and Bi₂Te₃.", "With spin–orbit coupling a gap in r²SCAN is usually too narrow, so it needn't be nearer the real one than the gap without."], "structure": {"cell": {"a": 13.143, "b": 3.981, "c": 9.514, "beta": 124.19}, "sites": [["Sr", "4i", 0.0981, 0, 0.3913], ["Bi", "4i", 0.3079, 0, 0.8642], ["O", "4i", 0.313, 0, 0.6509], ["S", "2a", 0, 0, 0], ["S", "4i", 0.3705, 0, 0.2865]], "relaxed_in": "r²SCAN", "starting_structure": "a calculated one, made by putting other elements into a structure from the Materials Project or the Crystallography Open Database and relaxing it with the learned potential PET-OMat"}, "values": {"electron_frohlich_coupling": 1.94, "electron_polaron_binding_meV": 63, "electron_polaron_mass_m_e": 0.7, "hole_frohlich_coupling": 2.05, "hole_polaron_binding_meV": 68, "hole_polaron_mass_m_e": 0.88, "mean_longitudinal_polar_phonon_meV": 32}, "ground_state": {"method": "r²SCAN", "program": "dft", "energy_above_hull_meV_per_atom": 0, "magnetic_order": "none"}, "notes_on_the_results": {"notes": ["ε∞ is 7.03 and ε₀ is 50.7, and 1/ε∞ − 1/ε₀, as a mean over directions, is 0.120. The longitudinal polar modes that screen most lie between 19 and 68 meV. One mean stands for them only roughly.", "Electrons, at Γ: the conductivity mass is 0.42, and α uses ⟨√m⟩² = 0.57. Summed over the polar modes, α is 1.94, and with a mean phonon of 32 meV the length √(ħ/2mω) is 14.5 Å. The polaron is bound by 63.5 meV, and its mass is 0.70. With the band's anisotropy, the coupling is taken to add to the polaron's mass as α = 2.58 would in a round band. By direction and band, the masses run from about 0.19 to 2.7 or more, so one mass stands for them only roughly. Another valley at a point near k = (0.82, 0, −0.76), 0.09 eV further from the gap, is left out.", "Holes, at the zone-boundary point k = (1, 0, 0): the conductivity mass is 0.56, and α uses ⟨√m⟩² = 0.63. Summed over the polar modes, α is 2.05, and with a mean phonon of 32 meV the length √(ħ/2mω) is 13.7 Å. The polaron is bound by 67.5 meV, and its mass is 0.88. With the band's anisotropy, the coupling is taken to add to the polaron's mass as α = 2.34 would in a round band. By direction and band, the masses run from about 0.29 to 1.4 or more, so one mass stands for them only roughly. Another valley at a point near k = (0, 0.24, 0.5), 0.12 eV further from the gap, is left out."]}, "run_times": {"this_property": ["r²SCAN DFPT Γ-point phonons, permittivity and Born charges with their ground state (9 atoms, 81 k-points, further k-points of its own for the field's response): 54 s on 16 vCPUs (AMD EPYC).", "r²SCAN DFPT Γ-point phonons with their ground state (9 atoms, 300 k-points): 41 s on 16 vCPUs (AMD EPYC).", "r²SCAN single point with band energies, 8 runs (9 atoms, 48 k-points): from 7 s (bands at 1 k-point) to 13 s (bands at 105 k-points) on 4 vCPUs (AMD EPYC), summing to 73 s.", "Together these used 30 vCPU-minutes."]}}